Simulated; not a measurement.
{"film": "Co", "face": "Co(0001)", "precursor": "CoCl2", "co_reactants": ["O2", "NH3"], "about": "A calculated cycle of thermal atomic layer deposition (ALD), in growth on one face of the film itself, so it says nothing of nucleation on another material. Its values are calculated, and use a measurement only where they say so. The precursor and the process may never have been tried, and volatility wasn't calculated. * marks an adsorbed species, (g) a gas and (s) a solid. Formulas show which atoms are joined, and no multiple bonds.", "caveat": "In rev-vdW-DF2's tests of this slab with Cl, CO and an adatom, a finer k-mesh than the energies' moved an energy of adsorption by up to 0.02 eV (1.2%), a wider cell (where the site was the same) by 0.01 eV (0.7%), and more held layers by 0.02 eV (0.9%), where the percentages are of those energies' mean size. r²SCAN+rVV10 makes the clean slab a stronger magnet than rev-vdW-DF2 does (1.80 μB an atom against 1.67), and can stand apart on it: counted from CH₄ and H₂, it puts a C atom 0.67 eV higher, against at most 0.13 on the pure metals without spin.", "series": ["Thermal ALD on Co(0001) with O2 and then NH3, in which the metal's precursor changes", "Thermal ALD on Co(0001) from CoCl2, in which the co-reactant changes", "Thermal ALD from CoCl2 and O2 and then NH3, in which the film or its face changes"], "conditions": "CoCl2 at 10 Pa for 2 s, then O2 at 100 Pa for 10 s, then NH3 at 100 Pa for 10 s, each followed by 5 s in vacuum. Single CoCl2 units are in equilibrium with larger molecules, which are taken to land as such units with no barrier.", "method": {"slab": "The slab was cut from the crystal at rev-vdW-DF2's lattice (a = 2.478, c = 4.003 Å), and is 6.0 Å thick, with its lowest 50% of atoms held. It's a magnet in rev-vdW-DF2, with up to 1.7 μB on an atom, and the learned potentials that proposed its structures take no spin.", "dft": "Plane-wave PAW DFT in our DFT code. Each adsorbed fragment and each step was calculated alone on a slab about 11 to 14 Å wide. Learned potentials proposed poses and paths, and rev-vdW-DF2 gave the structures and the adsorbates' harmonic vibrations. r²SCAN+rVV10, optB88-vdW and RPBE are single points on those. optB88-vdW is close kin to rev-vdW-DF2, so their agreement shows little. RPBE has no dispersion, and can leave a molecule unbound on those structures, which acts as a false barrier to its landing, so its kinetics means little for bulky precursors.", "network": "The steps were listed by rule: the loss of each ligand, the scissions of small fragments, chosen transfers of H and of ligands, and the ways to volatile products. A step outside that list may be faster. A metal complex or silane that any of our cycles doses is taken only in the pose in which it lands, even where a step makes it on the face. Some have a form that is lower by 0.2 to about 2 eV, so such a step can be far too slow.", "rates": "Harmonic transition-state theory, on the adsorbates' own modes less a saddle's lowest, with those under 50 cm⁻¹ raised to that, and ideal gases with their full entropy. There's no tunnelling, and equivalent paths count once. Diffusion and a molecule's landing in its adsorbed state are assumed to have no barrier. An atom joins or leaves a solid, with no barrier, as a bare adatom. On a flat face a lone one usually lies well above the solid, so the last ligand may leave more easily at a real step or island. A metal atom can also do so with one of the face's O, as at a kink, and in a further run with one halogen. Either can give etching, which may or may not be real. Where DFT's layers of a compound film's own elements, or of Al or Zn, gather into islands, atoms also pass straight between those and the solids, which can speed etching as well as growth, though a step's values are a lone adatom's. Other atoms first have to leave theirs.", "simulation": "Our own mean-field rate equations, with 15 sites a nm² and nothing fitted to measurements, ran from the clean face for up to 100 cycles. Residues can go on building up for thousands, so even a growth that isn't marked as still changing may later fall, or stop. By-products never return, one with a metal, Si or B but no C or H leaves no faster than its vapour pressure in that functional allows (where it isn't also a reactant, and the calculated solids and 100 Pa of O2 can make it up; RPBE's is often many powers of ten above the others', and can give false etching), and the face keeps its structure. In a cycle, residues stay on top and block the face, and a solid that their chemical potentials favour is only noted. The precursor was also run by itself, on the steps that all its cycles on this face share, and once more with its metal's carbides, nitrides, oxides and phosphides free to grow and one atomic layer of the film within reach. Any carbon of its own can also become graphite, with no barrier, in a third such run, and in no other. In those three its own O, and its N except on a nitride, are crowded as its other fragments are. No other solid has a surface of its own, so the model can miss the growth of an oxide that ends a real window. The cycles ended sooner only where they repeated exactly, or were very slow to integrate. Any others are marked as still changing if their deposit varied by over 5% plus 0.005 atoms a nm² in the last 30, unless they swing. A swing's mean can depend on the time steps. Bare foreign adatoms that are under 1e-20 a site name no solid, unless the face also holds islands of them, or bare carbon chains.", "crowding": "A fragment's binding weakens as in DFT's layers of it, or of one with the same two or more atoms other than H, and steeply beyond the densest, which a small cell can make too sharp for a large ligand. Any other, and NH3, is raised by the layer's spreading pressure times its van der Waals footprint, and if it's volatile by at most its binding. Any attraction in DFT's layers is left out, unless single atoms gather into islands. A gas with a calculated vapour pressure counts as volatile above 1e-4 Pa, a sharp switch that can itself start or stop the growth. Only this cycle's own layers lend their curves, so another cycle on this face may crowd the same fragment differently. A molecule that may lie on top of the layer takes almost no room, so one that evaporates slowly can pile up past a layer. A metal complex's saddle is raised as its reactants are, and any other by the mean of its two sides. There are no hydrogen bonds between unlike species, so NH3 and H2O are hindered too much. In 5678 of our rev-vdW-DF2 calculations of a fragment or a saddle in a layer of another, made after this rule was chosen, the mean rise was 0.52 eV, and 0.80 eV by this rule, whose mean error was 0.50 eV (77% of the rises' mean size). 40% of those layers were of O, CO, Cl or F, and 75% on pure metals. A full layer can jam, since a step's products need their whole size in it, which can give a false lack of growth. Growth can be very sensitive to those sizes: making one residue 7% smaller cut one cycle's a hundredfold, and giving fragments that differ only in H their own sizes, in place of one, moved some onsets by over 200 K, in several functionals alike. The model also assumes that H crowds only H, that bare metal atoms crowd only each other, that a co-reactant's own O, N, halogen, Si, B, Al or Zn species crowd only each other (but for O beside a halide or oxide precursor), and that all the rest crowd each other. In DFT's layers those groups do crowd each other. The assumption stands in for a real layer's defects and for reactions on top of it, so the groups' amounts can add up to more than a real face holds. One further run has a single group."}, "checks_against_measurements": ["This model missed our pass mark against published processes (70% of each outcome right, and temperatures within 50 K, better than guessing their median and 75% in order). So did an earlier version, whose cases guided its changes. It ran at its own doses, on flat faces, and is fitted to no case, but wasn't built blind to any. Growth counted, self-limited or not, at any temperature that the paper tried, unless one foreign solid stayed favoured. The figures are rev-vdW-DF2's. Its new cases are too few for a pass. Of 6 processes that grew the metal, it grew it in 3, but all of those are just old cases with one more dose. In 6 that grew an oxide or a nitride, it grew no metal, but nothing else either. For 7 precursors, its temperatures of decomposition were a mean 219 K from the published ones (42% of the absolute temperature; +162 K with its sign), or 120 K (23%; +40 K) if their carbon can become graphite, against 85 K for guessing their median. Many of the published ones are only upper bounds, and one is disputed. On the old cases, which are no test of the changes, it grew the metal in 19 of the 24 that did (RPBE in 4, and rev-vdW-DF2 in 2 if every adsorbate crowds every other), and wrongly in 3 of the 11 that didn't. It was off by 78 K (16%; +58 K) in 18 lowest reported temperatures of growth, against 47 K for guessing, and by 267 K (50%; +255 K) in 8 of decomposition, or 126 K (24%; +37 K) with graphite, against 86 K. Temperatures outside 50 to 650 °C count as those ends, and without graphite 9 of the 15 precursors didn't decompose below 650 °C. Most of the processes that grew the metal burn the ligands of Ru, Rh or Ir, and none confirms the model's growth from a chloride, or of a silicide or an aluminide.", "The model also missed our pass mark on published processes for Co, Cu, Ni, Pt, W and four nitrides, with no silicide or aluminide among them. They were listed beforehand, but the model was then changed after runs on closely related cycles, and a few weren't calculated. In rev-vdW-DF2 it grew the metal in 13 of 15 that did (7 if every adsorbate crowds every other, and 4 in RPBE), though two of those were only a Cu precursor's own decomposition. The count stayed at 13 until more of nitrogen's steps were added, which made it 14, but that came after these results had been seen, so the gain is no test. It grew the metal in just 2 of 12 more that had been set aside as poorer tests. It grew a conducting nitride in 2 of 10 that did, and only from 450 °C. Of 28 that gave an oxide, another nitride or nothing, it wrongly grew the conductor in 11 (4 with that crowding), and nothing in 14. With O₂ or O₃ as the only co-reactant, all 12 processes of Co, Cu, Ni and W really gave oxides, but it gave the metal in 7. It was off by a mean 122 K (23% of the absolute temperature; +89 K with its sign) in 11 lowest reported temperatures of growth, most of all on the nitrides, against 79 K for guessing their median. In 11 temperatures of decomposition, many only bounds and none on Cu or Ni, it was off by 264 K (51%; +264 K), or 135 K (26%; +84 K) with graphite, against 66 K. Those figures count as 650 °C the 2 that didn't grow below that, and the 7 that didn't decompose (1 with graphite).", "Against the tabulated enthalpies of 26 whole reactions of 12 precursors (halides, carbonyls and RuO₄), for each molecule of precursor, the mean absolute error was 1.57 eV (47% of the mean size) in rev-vdW-DF2, 1.59 (47%) in r²SCAN+rVV10, 1.94 (57%) in optB88-vdW and 1.76 (52%) in RPBE. Every one was too far uphill in every method, so the methods' spread doesn't show this error. VASP repeated three of them in all but RPBE, and was a further 0.05 to 0.36 eV uphill (2% to 13% of the error). In rev-vdW-DF2, 93 differences between them of over 0.3 eV (5.1 on average) were 15% off, and 95% had the right sign. So rev-vdW-DF2 missed our pass mark (0.5 eV and 15%). For 3 that burn two precursors' ligands, the mean absolute error was 5.53 eV (8.9% of the mean size) in rev-vdW-DF2, 4.46 (7.1%) in r²SCAN+rVV10, 5.67 (9.1%) in optB88-vdW and 4.88 (7.8%) in RPBE. So rev-vdW-DF2 missed our pass mark (the same).", "Against 15 barriers of small molecules on Ru, Rh, Ir and NiAl, derived from measurements (three are those of functionals that match molecular beams, one of them RPBE), the mean absolute error was 0.41 eV (46% of the mean size) in rev-vdW-DF2, 0.50 (55%) in r²SCAN+rVV10, 0.35 (39%) in optB88-vdW and 0.16 (18%) in RPBE. On average rev-vdW-DF2 put the 7 from the gas 0.56 eV (77%) too low, the 5 splittings on the surface 0.29 eV (31%) too low and the 3 recombinations 0.28 eV (22%) too high. In rev-vdW-DF2, 29 differences between them of over 0.2 eV (0.87 on average) were 58% off, and 86% had the right sign. So rev-vdW-DF2 missed our pass mark (0.2 eV and 25%, with differences under 50% off and 85% right in sign). RPBE met it. Trends between faces are barely tested. No measured case had a halogen, a precursor or a large ligand, or was on Mo or a silicide.", "Against 9 binding energies of H, O and small molecules on Ru, Rh and Ir, derived from measurements, the mean absolute error was 0.33 eV (29% of the mean size) in rev-vdW-DF2, 0.49 (43%) in r²SCAN+rVV10, 0.33 (29%) in optB88-vdW and 0.29 (25%) in RPBE. In rev-vdW-DF2, all of them were too strong. RPBE's error is mostly that of NH₃ and two alkanes, which it binds too weakly or not at all. In rev-vdW-DF2, 7 differences between them of over 0.2 eV (0.61 on average) were 25% off, and 100% had the right sign. So rev-vdW-DF2 missed our pass mark (0.2 eV and 25%, with differences under 50% off and 85% right in sign). Trends between faces are barely tested. No measured case had a halogen, a precursor or a large ligand, or was on Mo or a compound."], "this_network": {"fragments": 24, "steps": {"with a saddle": 30, "with no saddle on their lowest proposed path": 2, "with an estimated top": 2, "dropped, since a fragment of theirs falls apart by itself": 2, "left out for want of a value": 1}, "layers": 9, "left_out": ["NH3* + Cl* → NH2* + HCl*"]}, "how_steps_are_given": "Each functional's list is the reaction energy and the barrier (electronic, in eV), and log10 of the rate constant per second at 200, 300 and 400 °C. All are for the bare face, and count from reactants that lie apart, so crowding changes them. A rate is the constant times each reactant's coverage, and a landing's is for one site at its dose's pressure. The bonds and the prefactor are rev-vdW-DF2's, and the prefactor goes with the electronic barrier at 300 °C. The lists of fastest steps rank only scissions, chosen transfers and desorption, and not additions or most other reverse steps, which may be faster.", "cycle": {"simulation": "rev-vdW-DF2's at 300 °C", "outcome": "self-limited growth", "its last cycle's balance for each Co atom, to two figures, without traces but with side reactions, which an endless supply of gas can make huge": "0.38 [CoCl2]2(g) + 0.23 CoCl2(g) + 1.9 O2(g) + 8.7 NH3(g) → Co(s) + Cl2(g) + 9.3 H2(g) + 4.3 N2(g) + 3.8 H2O(g)", "doubt": "For its gases to leave at 300 °C, the model's crowding has to weaken their binding: Cl2's by at least 2.8 eV. On a real face they may stay, or react in another way.", "route": "One closed route along that cycle's net flows, for one unit of Co. Others run beside it, so its net reaction needn't be the balance. By rev-vdW-DF2's free energies, about 1e-4 Pa of each by-product would stop it, and the model lets none build up. On balance this route takes up no O2 and NH3.", "net": {"reaction": "1/2 [CoCl2]2(g) → Co(s) + Cl2(g)", "electronic energy, and free energy at 200, 300 and 400 °C with each gas at 1 bar, in eV": {"rev-vdW-DF2": [1.0, 0.86, 0.83, 0.81], "r²SCAN+rVV10": [1.73, 1.59, 1.56, 1.54], "optB88-vdW": [1.14, 0.99, 0.97, 0.94], "RPBE": [1.41, 1.27, 1.24, 1.22]}, "agreement": "The functionals agree on the sign at 300 °C, where they differ by up to 0.73 eV, or 63% of its mean size.", "by_other_methods": {"about": "Enthalpy at 298 K, partly from measurement. The gases and the solid's free atoms are in each method, in Gaussians, with rev-vdW-DF2's vibrations. The atoms condense by their elements' measured enthalpies of sublimation (CRC Handbook, 2000), and a compound forms from its elements in rev-vdW-DF2. It has no spin–orbit coupling, whose lowering of a heavy atom would put deposition further downhill. No rate or simulation uses it. Against the tabulated enthalpies of 12 reductions of gaseous halides and oxides by H₂, the mean absolute error was 0.46 eV (20% of the mean size) in ωB97M-V, 0.55 (23%) in ωB97M(2) and 0.35 (15%) in CCSD(T). So ωB97M-V missed our pass mark (0.5 eV and 15%). On the 26 reactions by which the slabs' methods were checked, the mean absolute error was 0.72 eV (21% of the mean size) in ωB97M-V, 0.85 (25%) in ωB97M(2) and 0.32 (9.4%) in CCSD(T). On the 3 that burn ligands, the mean absolute error was 1.68 eV (2.7% of the mean size) in ωB97M-V, 1.68 (2.7%) in ωB97M(2) and 0.32 (2.1%) in CCSD(T) (on the 1 that gave a value). No scored case had Rh or Ir. The double hybrid ωB97M(2) can break down on Ni and Co complexes: it gives 4.0 eV for Ni(CO)4 → Ni + 4 CO, over twice CCSD(T)'s 1.9. No scored case had Co.", "enthalpy_at_25_°C_eV": {"ωB97M-V": 1.66, "ωB97M(2)": 1.85}}}, "doses": [{"dose": "CoCl2", "sum": "1/2 [CoCl2]2(g) → Co(s) + 2 Cl*", "steps": [{"step": "[CoCl2]2(g) → 2 CoCl2*", "times": "1/2", "rev-vdW-DF2": [-5.22, 0.0, 3.7, 3.6, 3.3], "r²SCAN+rVV10": [-4.8, 0.0, 3.7, 3.5, 2.7], "optB88-vdW": [-5.14, 0.0, 3.7, 3.6, 3.1], "RPBE": [-2.94, 0.0, 3.1, 1.4, 0.1]}, {"step": "CoCl2* → CoCl* + Cl*, with no saddle by assumption", "note": "Many starts of CoCl2* fell apart as they relaxed on the learned potential PET-MAD, so the simulation lets it split and rejoin with no saddle, beside any path that has one. DFT didn't test that.", "reaction_energy_eV": {"rev-vdW-DF2": 0.04, "r²SCAN+rVV10": -0.18, "optB88-vdW": 0.05, "RPBE": -0.19}}, {"step": "CoCl* → Co* + Cl*", "rev-vdW-DF2": [-0.14, 0.14, 10.5, 10.8, 11.0], "r²SCAN+rVV10": [-0.17, 0.06, 11.4, 11.5, 11.6], "optB88-vdW": [-0.09, 0.18, 10.1, 10.4, 10.6], "RPBE": [0.21, 0.5, 6.7, 7.6, 8.3], "bonds_at_the_saddle": "Co–Cl 3.10 Å", "log10_prefactor": 12.0}, {"step": "Co* → Co(s)", "reaction_energy_eV": {"rev-vdW-DF2": -1.03, "r²SCAN+rVV10": -0.95, "optB88-vdW": -0.98, "RPBE": -0.94}}]}, {"dose": "O2", "sum": "2 Cl* → Cl2(g)", "steps": [{"step": "2 Cl* → Cl2(g)", "note": "No minimum was found for Cl2*, whose pieces stand for it.", "rev-vdW-DF2": [4.75, 4.75, -34.1, -25.4, -19.3], "r²SCAN+rVV10": [5.43, 5.43, -41.4, -31.4, -24.5], "optB88-vdW": [4.73, 4.73, -33.9, -25.2, -19.2], "RPBE": [3.79, 3.79, -23.9, -17.0, -12.2], "log10_prefactor": 16.3}]}]}, "competing_reactions": {"fastest_steps_of_each_reactant_and_ligand": {"CoCl2*": [{"step": "CoCl2* → CoCl* + Cl*, with no saddle by assumption", "values": "as above"}, {"step": "CoCl2* → CoCl* + Cl*", "rev-vdW-DF2": [0.04, 0.23, 10.1, 10.5, 10.9], "r²SCAN+rVV10": [-0.18, 0.1, 11.5, 11.7, 11.8], "optB88-vdW": [0.05, 0.25, 9.9, 10.4, 10.7], "RPBE": [-0.19, 0.29, 9.6, 10.1, 10.5], "bonds_at_the_saddle": "Co–Cl 2.83 Å", "log10_prefactor": 12.6}, {"step": "CoCl2* → CoCl2(g)", "rev-vdW-DF2": [3.39, 3.39, -18.4, -12.3, -8.0], "r²SCAN+rVV10": [3.11, 3.11, -15.4, -9.8, -5.9], "optB88-vdW": [3.31, 3.31, -17.6, -11.6, -7.4], "RPBE": [1.99, 1.99, -3.5, 0.0, 2.5], "log10_prefactor": 17.5}], "O2*": [{"step": "O2* → 2 O*", "note": "Its lowest proposed path had no saddle. Any further barrier is the height of a pose on that path over the lowest one.", "rev-vdW-DF2": [-4.69, 0.0, 13.0, 13.1, 13.1], "r²SCAN+rVV10": [-4.82, 0.0, 13.0, 13.1, 13.1], "optB88-vdW": [-4.71, 0.0, 13.0, 13.1, 13.1], "RPBE": [-4.36, 0.0, 13.0, 13.1, 13.1], "log10_prefactor": 13.1}, {"step": "O2* → O2(g)", "rev-vdW-DF2": [0.83, 0.83, 7.4, 8.8, 9.8], "r²SCAN+rVV10": [0.85, 0.85, 7.2, 8.7, 9.7], "optB88-vdW": [0.87, 0.87, 7.0, 8.5, 9.5], "RPBE": [0.15, 0.15, 13.0, 13.1, 13.1], "log10_prefactor": 16.1}], "NH3*": [{"step": "NH3* → NH3(g)", "rev-vdW-DF2": [0.91, 0.91, 6.7, 8.2, 9.2], "r²SCAN+rVV10": [0.98, 0.98, 6.0, 7.6, 8.7], "optB88-vdW": [0.9, 0.9, 6.8, 8.2, 9.2], "RPBE": [0.41, 0.41, 12.1, 12.6, 12.9], "log10_prefactor": 16.2}, {"step": "NH3* + O* → NH2* + OH*", "rev-vdW-DF2": [0.24, 0.91, 4.0, 5.5, 6.6], "r²SCAN+rVV10": [-0.07, 0.7, 6.2, 7.4, 8.2], "optB88-vdW": [0.25, 0.9, 4.1, 5.6, 6.7], "RPBE": [0.37, 0.96, 3.4, 5.1, 6.2], "bonds_at_the_saddle": "N–H 2.04 Å, H–O 1.00 Å", "log10_prefactor": 13.5}, {"step": "NH3* + N* → NH2* + NH*", "rev-vdW-DF2": [-0.14, 1.05, 2.8, 4.5, 5.6], "r²SCAN+rVV10": [-0.57, 0.86, 4.8, 6.1, 7.0], "optB88-vdW": [-0.14, 1.05, 2.8, 4.5, 5.6], "RPBE": [-0.08, 1.07, 2.6, 4.3, 5.5], "bonds_at_the_saddle": "N–H 1.17 Å, N–H 1.54 Å", "log10_prefactor": 13.7}, {"step": "NH3* → NH2* + H*", "rev-vdW-DF2": [-0.07, 1.14, 2.2, 4.0, 5.3], "r²SCAN+rVV10": [-0.19, 1.14, 2.2, 4.0, 5.3], "optB88-vdW": [-0.04, 1.2, 1.5, 3.5, 4.8], "RPBE": [0.12, 1.34, 0.1, 2.3, 3.8], "bonds_at_the_saddle": "N–H 1.46 Å", "log10_prefactor": 14.0}]}, "the_precursor_alone": {"about": "One dose and purge of the precursor on the clean face at 400 °C, in rev-vdW-DF2's simulation.", "gases_given_off_less_taken_up_per_nm2": {"CoCl2(g)": -11, "Cl2(g)": 9.1, "[CoCl2]2(g)": -1.3}, "left_on_each_nm2": {"Cl*": 8.2}, "doubt": "For its gases to leave at 400 °C, the model's crowding has to weaken their binding: Cl2's by at least 2.4 eV. On a real face they may stay, or react in another way.", "one_of_its_routes": "CoCl2(g) → Co(s) + Cl2(g)", "steps": [{"step": "CoCl2(g) → CoCl2*", "rev-vdW-DF2": [-3.39, 0.0, 1.3, 2.7, 3.5], "r²SCAN+rVV10": [-3.11, 0.0, 2.1, 3.2, 3.7], "optB88-vdW": [-3.31, 0.0, 1.7, 3.0, 3.6], "RPBE": [-1.99, 0.0, 3.7, 3.8, 3.8]}, {"step": "CoCl2* → CoCl* + Cl*, with no saddle by assumption", "values": "as above"}, {"step": "CoCl* → Co* + Cl*", "values": "as above"}, {"step": "2 Cl* → Cl2(g)", "values": "as above"}, {"step": "Co* → Co(s)", "values": "as above"}]}, "by_thermodynamics": {"about": "Each reactant's most favourable overall reaction by itself or with the film, whatever its rate, among the calculated solids and this network's gases, by rev-vdW-DF2's free energy at 300 °C.", "CoCl2": {"reaction": "[CoCl2]2(g) → 2 CoCl2(s)", "electronic energy, and free energy at 200, 300 and 400 °C with each gas at 1 bar, in eV": {"rev-vdW-DF2": [-2.24, -1.0, -0.76, -0.52], "r²SCAN+rVV10": [-3.19, -1.95, -1.71, -1.47], "optB88-vdW": [-2.57, -1.34, -1.09, -0.85], "RPBE": [-0.48, 0.75, 1.0, 1.24]}, "agreement": "The functionals disagree on the sign at 300 °C, where they differ by up to 2.71 eV, or 238% of its mean size."}, "O2": {"reaction": "3/2 Co(s) + O2(g) → 1/2 Co3O4(s)", "electronic energy, and free energy at 200, 300 and 400 °C with each gas at 1 bar, in eV": {"rev-vdW-DF2": [-4.09, -3.09, -2.89, -2.7], "r²SCAN+rVV10": [-5.02, -4.02, -3.82, -3.63], "optB88-vdW": [-4.46, -3.46, -3.26, -3.07], "RPBE": [-3.03, -2.03, -1.83, -1.63]}, "agreement": "The functionals agree on the sign at 300 °C, where they differ by up to 1.99 eV, or 67% of its mean size."}, "NH3": {"reaction": "NH3(g) → 3/2 H2(g) + 1/2 N2(g)", "electronic energy, and free energy at 200, 300 and 400 °C with each gas at 1 bar, in eV": {"rev-vdW-DF2": [0.84, -0.01, -0.12, -0.24], "r²SCAN+rVV10": [0.99, 0.14, 0.03, -0.09], "optB88-vdW": [0.77, -0.08, -0.19, -0.31], "RPBE": [0.8, -0.05, -0.16, -0.28]}, "agreement": "The functionals disagree on the sign at 300 °C, where they differ by up to 0.22 eV, or 176% of its mean size."}}, "decomposition_in_the_gas": {"method": "Single points in Gaussian bases in our DFT code, on PBE0-D3(BJ) structures, for the single steps that a search with the learned potential OrbMol-v2 found likeliest. Saddles have transition-state theory's rates, and bonds that break without one a ceiling, from rejoining at every collision. The rates are for 10 Pa of the vapour in 100 Pa of N2, and are forward ones alone, so less is lost where the products rejoin. Surfaces, chains and routes of several steps aren't counted, and can be far faster. Against 5 measured rates of silanes' and aluminium alkyls' eliminations at high pressure, the rates were off by a mean factor of 18.1 in ωB97M-V, 19.8 in PBE0-D3(BJ) and 86.0 in r²SCAN-D4. As free-energy barriers, in ωB97M-V, 8 differences between them of over 0.2 eV (0.68 on average) were 29% off, and 100% had the right sign. So ωB97M-V missed our pass mark (tenfold, with differences under 50% off and 85% right in sign). No transition metal's rate was checked, nor the slowing at low pressure. These rates aren't in the simulation.", "CoCl2": {"fastest_at_400_°C": "CoCl2 → CoCl + Cl", "doubts": ["The splitting of Co2Cl4 isn't counted as decomposition. In ωB97M-V, under 0.1% of the formula units in 10 Pa are single CoCl2 at 100 °C, and 99.2% at 400 °C. The total lacks their reactions with each other, and the oligomers' own channels."], "log10 of a ceiling on the calculated channels' forward rate per second at 200, 300 and 400 °C": {"ωB97M-V": [-34.8, -26.1, -20.5], "PBE0-D3(BJ)": [-35.9, -26.8, -21.1], "r²SCAN-D4": [-36.8, -27.6, -21.7], "ωB97M(2)": [-34.3, -25.6, -20.1], "CCSD(T)": [-36.7, -27.6, -21.9]}}, "O2": {"fastest_at_400_°C": "O2 → 2 O", "log10 of a ceiling on the calculated channels' forward rate per second at 200, 300 and 400 °C": {"ωB97M-V": [-48.3, -38.7, -32.0], "PBE0-D3(BJ)": [-49.1, -39.4, -32.5], "r²SCAN-D4": [-51.4, -41.2, -34.1], "ωB97M(2)": [-47.9, -38.4, -31.7], "CCSD(T)": [-45.8, -36.6, -30.2]}}, "NH3": {"fastest_at_400_°C": "NH3 → NH2 + H", "log10 of a ceiling on the calculated channels' forward rate per second at 200, 300 and 400 °C": {"ωB97M-V": [-38.2, -29.6, -23.6], "PBE0-D3(BJ)": [-36.8, -28.6, -22.7], "r²SCAN-D4": [-36.3, -28.1, -22.3], "ωB97M(2)": [-38.4, -29.8, -23.8], "CCSD(T)": [-37.9, -29.4, -23.5]}}}}, "simulated_growth": {"about": "Simulated every 25 °C. Growth is the metal's atoms a nm² in the last cycle, and counts from 0.15. It's unlimited, as in chemical vapour deposition, if it's over 30 or if a dose of the precursor by itself still deposits over a quarter as much after 200 to 1,900 s of it, on the shared steps, which lack any traps or routes that this cycle's add. That deposit may then still be changing, by tenfold or more. What one reactant deposits otherwise is named at about that share, and etching is a net loss of the metal. Such rates assume an endless supply of gas. Self-limited growth needn't be saturated, since the cycle may clear the residues that stop a reactant by itself. A window is where growth is self-limited, the metal's share of the deposit is within 9 at.% of the film's, the precursor doesn't go on depositing with its residues, and no foreign solid is named. One is named only if it's favoured at the end of every dose (in unlimited growth, of the precursor's), among the elements and the incomplete set of compounds, nearly all binary, that were calculated. The face also has to hold over one atom a nm² of each of its foreign elements, even if only in whole ligands, so a solid may be favoured within a window too. Of several, the one that gains most for each of its atoms is named, though another may be more stable. All four functionals put every checked deposition from a halide, a carbonyl or RuO4 too far uphill, by about half of its enthalpy's mean size, so a lack of growth, or etching, may be false even where they agree.", "doubt": "For this halide the functionals may err downhill. rev-vdW-DF2's enthalpy of 1/2 [CoCl2]2(g) → Co(s) + Cl2(g) at 25 °C is 0.99 eV, 40% under ωB97M-V's 1.66 (which uses the metal's measured sublimation), and optB88-vdW's is near it. So their growth, above all by the precursor alone, may be false or begin too cold. With no Hubbard U, rev-vdW-DF2 forms CoO from its elements with a static energy of -1.58 eV, 32% less in size than r²SCAN+rVV10's -2.33, so it may miss an oxide. CoO leaves as fast as its vapour pressure in the model allows at 650 °C in RPBE. That rate is an upper bound, and the pressure can be several powers of ten off, so any etching, onset or end of growth there is unsure. In rev-vdW-DF2 CoCl2's dose is over 10,000 times its vapour pressure at 50 to 225 °C, so it would probably just condense there. The model doesn't let it, so any growth there may be false. Whether the film grows up to 400 °C in rev-vdW-DF2 is reversed if a metal atom can join or leave the film with one halogen, as at a kink. Whether rev-vdW-DF2 has a window rests on which adsorbates are assumed to crowd each other.", "rev-vdW-DF2": {"outcomes": {"50 to 225 °C": "no growth of Co, with solid Co3O4 favoured", "250 to 275 °C": "self-limited growth, with solid Co3O4 favoured", "300 °C": "self-limited growth", "325 to 650 °C": "unlimited growth, with solid Co3O4 favoured"}, "°C": [100, 150, 200, 250, 300, 350, 400], "Co in a cycle": [0, 0, 0, 0.51, 1.4, 2.4, 8.1], "Co from the precursor alone": [0, 0, 0, 0.024, 0.23, 1.8, 9.1], "at_225_°C_where_the_cycles_give_no_growth": {"left_on_each_nm2": {"O*": 14, "N*": 9.2}}}, "r²SCAN+rVV10": {"outcomes": {"50 to 125 °C": "no growth of Co, with solid Co3O4 favoured", "150 to 225 °C": "self-limited growth, with solid Co3O4 favoured", "250 to 625 °C": "self-limited growth", "650 °C": "unlimited growth"}, "°C": [100, 150, 200, 250, 300, 350, 400], "Co in a cycle": [0, 1.4, 3.1, 2.4, 1.4, 2.5, 3.8], "Co from the precursor alone": [0, 0, 0, 0, 0, 0, 0], "at_125_°C_where_the_cycles_give_no_growth": {"left_on_each_nm2": {"O*": 16, "NH*": 8.8, "N*": 0.58}}}, "optB88-vdW": {"outcomes": {"50 to 225 °C": "no growth of Co, with solid Co3O4 favoured", "250 to 350 °C": "self-limited growth, with solid Co3O4 favoured", "375 to 650 °C": "unlimited growth, with solid Co3O4 favoured"}, "°C": [100, 150, 200, 250, 300, 350, 400], "Co in a cycle": [0, 0, 0, 0.36, 1.1, 1.4, 2.5], "Co from the precursor alone": [0, 0, 0, 0.0066, 0.057, 0.33, 1.0], "at_225_°C_where_the_cycles_give_no_growth": {"left_on_each_nm2": {"O*": 14, "N*": 9.2}}}, "RPBE": {"outcomes": {"50 to 350 °C": "no growth of Co, with solid Co3O4 favoured", "375 to 650 °C": "no growth of Co"}, "°C": [100, 150, 200, 250, 300, 350, 400], "Co in a cycle": [0, 0, 0, 0, 0, 0, 0], "Co from the precursor alone": [0, 0, 0, 0, 0, 0, 0], "at_400_°C_where_the_cycles_give_no_growth": {"left_on_each_nm2": {"O*": 5.8, "N*": 3.2}, "most_limiting_step": "2 Cl* → Cl2(g), in the dose and purge of CoCl2. Its barrier on the bare face is 3.79 eV. Made ten times faster both ways, it raises the growth a few cycles later from 0.00036 to 0.0032, the most of 24 tried that pile up no residue. Over the last 20 of 200 more cycles the mean growth is 0.0032 with that haste, and 0.00036 without."}}, "rev-vdW-DF2, if every adsorbate crowds every other": {"50 to 425 °C": "no growth of Co, with solid Co3O4 favoured", "450 to 650 °C": "unlimited growth, with solid Co3O4 favoured"}, "rev-vdW-DF2, if a metal atom can join or leave the film with one halogen, as at a kink": {"50 to 225 °C": "no growth of Co, with solid Co3O4 favoured", "250 °C": "self-limited growth, with solid Co3O4 favoured", "275 to 650 °C": "unlimited growth, with solid Co3O4 favoured"}}, "one_simulated_cycle": {"about": "Cycle 4 of rev-vdW-DF2's simulation at 300 °C, on each nm². Only the largest amounts are given.", "doses": [{"dose": "CoCl2", "gases_given_off_less_taken_up": {"[CoCl2]2(g)": -0.56, "CoCl2(g)": -0.34, "N2(g)": 0.29, "Cl2(g)": 0.13}, "left_after_its_purge": {"O*": 8.6, "N*": 5.8, "Cl*": 2.6}}, {"dose": "O2", "gases_given_off_less_taken_up": {"O2(g)": -2.7, "Cl2(g)": 1.3, "N2(g)": 0.27}, "left_after_its_purge": {"O*": 14, "N*": 5.3}}, {"dose": "NH3", "gases_given_off_less_taken_up": {"H2(g)": 14, "NH3(g)": -13, "N2(g)": 5.8, "H2O(g)": 5.5}, "left_after_its_purge": {"O*": 8.6, "N*": 6.4}}]}, "simulated_window_up_to_400_°C": {"rev-vdW-DF2": "300 °C", "r²SCAN+rVV10": "250 to 400 °C", "optB88-vdW": "none", "RPBE": "none", "agreement": "The functionals disagree on whether there is one.", "rev-vdW-DF2, if every adsorbate crowds every other": "none", "rev-vdW-DF2, if the steps whose tops weren't found have no barrier": "300 °C", "rev-vdW-DF2, if a metal atom can join or leave the film with one halogen, as at a kink": "none", "solids_within_a_cycle": "At 300 °C rev-vdW-DF2 favours solid Co3O4 after CoCl2, by 0.32 eV an atom; and Co3O4 after O2, by 0.73 eV an atom; and CoN (which is unstable to its elements at 300 °C, and so stands for an impure film) after NH3, by 0.06 eV an atom. The model keeps such atoms on top, for another dose to remove, so a real film may be less pure, or that solid.", "self-limited growth, without the window's other conditions": {"rev-vdW-DF2": "250 to 300 °C", "r²SCAN+rVV10": "150 to 400 °C", "optB88-vdW": "250 to 350 °C", "RPBE": "none"}}}